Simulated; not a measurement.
{"formula": "Mg16GaAl12", "space_group": "Cm", "property": "relaxed structure and formation energy", "method": {"name": "r²SCAN", "program": "dft", "known_error": "On alloys and other crystals with few anions or none in our tests, it missed measured formation enthalpies by 0.05 eV per atom and volumes by 1.5% on average. Its competing phases and elements may have used any of our builds. Put on one zero, their energies agreed within 0.13 meV per atom in nine of ten, but about one magnetic run in fifty ended in another state."}, "notes": ["A learned potential took the relaxation's first steps, and DFT finished it. No distortion of lower symmetry was looked for, except any that an order of spins or orbitals brings, so the crystal may be unstable against one.", "The hull is built from a list of measured and predicted phases of these elements, in the same method. Most of those were relaxed by a learned potential and then loosely by DFT, which in a few left the potential's cell as it was.", "The states at the Fermi level are averaged over about 0.1 eV.", "A label such as Mg1 counts that element's sites, in the structure's order.", "The formation energy is relative to hcp Mg, α-Ga and fcc Al.", "The relaxed crystal is itself among the listed phases, one from the Materials Project."], "structure": {"cell": {"a": 10.426, "b": 14.62, "c": 8.994, "beta": 124.27}, "sites": [["Mg", "2a", 0, 0, 0], ["Mg", "2a", 0.0051, 0, 0.3504], ["Mg", "2a", 0.315, 0, 0.0572], ["Mg", "2a", 0.3583, 0, 0.6808], ["Mg", "4b", 0.0174, 0.3091, 0.6629], ["Mg", "4b", 0.0436, 0.3641, 0.3536], ["Mg", "4b", 0.2024, 0.2018, 0.0291], ["Mg", "4b", 0.3305, 0.3243, 0.356], ["Mg", "4b", 0.3469, 0.3404, 0.7484], ["Mg", "4b", 0.4472, 0.1548, 0.9495], ["Ga", "2a", 0.6402, 0, 0.6699], ["Al", "2a", 0.6399, 0, 0.1764], ["Al", "2a", 0.821, 0, 0.5384], ["Al", "4b", 0.0965, 0.0933, 0.7143], ["Al", "4b", 0.185, 0.1856, 0.5307], ["Al", "4b", 0.2319, 0.4068, 0.9878], ["Al", "4b", 0.2694, 0.0917, 0.3363], ["Al", "4b", 0.4984, 0.314, 0.1615]], "relaxed_in": "r²SCAN", "before_relaxation": {"source": "a calculated one from the Alexandria database", "space_group": "Cm", "cell": {"a": 10.495, "b": 14.826, "c": 9.036, "beta": 124.67}, "sites": [["Mg", "2a", 0, 0, 0], ["Mg", "2a", 0.0057, 0, 0.3505], ["Mg", "2a", 0.317, 0, 0.0599], ["Mg", "2a", 0.3604, 0, 0.6849], ["Mg", "4b", 0.0191, 0.3067, 0.6623], ["Mg", "4b", 0.0451, 0.3631, 0.3525], ["Mg", "4b", 0.2048, 0.2017, 0.0303], ["Mg", "4b", 0.3319, 0.3263, 0.3536], ["Mg", "4b", 0.3483, 0.3408, 0.7493], ["Mg", "4b", 0.4482, 0.1554, 0.9491], ["Ga", "2a", 0.6331, 0, 0.6605], ["Al", "2a", 0.6399, 0, 0.1745], ["Al", "2a", 0.823, 0, 0.5386], ["Al", "4b", 0.0982, 0.0928, 0.7141], ["Al", "4b", 0.1859, 0.1855, 0.5306], ["Al", "4b", 0.2319, 0.4072, 0.9864], ["Al", "4b", 0.2726, 0.0911, 0.3392], ["Al", "4b", 0.4996, 0.3143, 0.1608]]}}, "values": {"formation_energy_eV_per_atom": -0.019, "energy_above_hull_meV_per_atom": 13, "cohesive_energy_eV_per_atom": 2.55, "band_gap_eV": 0.0, "states_at_fermi_level_per_eV_per_atom": 0.35, "unenhanced_sommerfeld_coefficient_mJ_per_K2_per_mol_of_atoms": 0.81, "density_g_per_cm3": 2.29, "volume_Å3_per_atom": 19.53, "magnetic_order": "none", "dimensions_of_bonding": 3, "is_polar": true, "nearest_neighbours_Å": {"Al–Al": 2.67, "Ga–Al": 2.73, "Mg–Al": 2.84, "Mg–Ga": 2.98, "Mg–Mg": 3.01}, "neighbours": {"Mg1": "6 Mg (4 at 3.01 to 3.12 and 2 at 3.55 Å), 9 Al (6 at 3.04 to 3.09 and 3 at 3.46 to 3.52 Å) and 1 Ga at 3.22 Å", "Mg2": "4 Mg (1 at 3.12 and 3 at 3.17 Å) and 12 Al at 3.13 to 3.20 Å", "Mg3": "5 Al (1 at 2.92, 2 at 2.94 and 2 at 3.11 Å) and 7 Mg at 3.02 to 3.13 Å", "Mg4": "1 Ga at 3.00 Å, 6 Al (2 at 3.00, 2 at 3.11 and 2 at 3.21 Å) and 5 Mg (2 at 3.05, 1 at 3.17 and 2 at 3.30 Å)", "Mg5": "5 Al at 2.87 to 3.23 Å, 7 Mg at 3.03 to 3.30 Å and 1 Ga at 3.06 Å", "Mg6 and Mg9": "5 Al at 2.84 to 3.15 Å, 7 Mg at 3.01 to 3.55 Å and 1 Ga at 2.98 to 3.14 Å", "Mg7": "5 Al at 2.87 to 3.08 Å and 8 Mg at 3.04 to 3.55 Å", "Mg8": "7 Mg at 3.03 to 3.60 Å and 9 Al at 3.08 to 3.51 Å", "Mg10": "5 Al at 2.86 to 3.20 Å and 8 Mg (7 at 3.05 to 3.19 and 1 at 3.60 Å)", "Ga": "3 Al (1 at 2.73 and 2 at 2.81 Å) and 8 Mg at 2.98 to 3.22 Å", "Al1 and Al6": "3 Al at 2.68 to 2.74 Å and 8 Mg at 2.85 to 3.45 Å", "Al2": "3 Al (1 at 2.69 and 2 at 2.74 Å), 1 Ga at 2.73 Å and 8 Mg at 2.92 to 3.46 Å [icosahedron]", "Al3, Al4 and Al7": "3 Al at 2.67 to 2.74 Å and 9 Mg at 2.84 to 3.52 Å [distorted icosahedron]", "Al5": "3 Al (1 at 2.67, 1 at 2.73 and 1 at 2.74 Å), 1 Ga at 2.81 Å and 7 Mg at 2.87 to 3.19 Å"}, "lowest_mixture_of_other_formulas": [{"formula": "Mg3Al2", "space_group": "P4_132", "share_of_atoms": 0.647, "formation_energy_eV_per_atom": -0.018, "structure_is_from": "OQMD"}, {"formula": "MgAl2", "space_group": "P6_3/mmc", "share_of_atoms": 0.233, "formation_energy_eV_per_atom": -0.012, "structure_is_from": "the Materials Project"}, {"formula": "Mg5Ga2", "space_group": "Ibam", "share_of_atoms": 0.121, "formation_energy_eV_per_atom": -0.142, "structure_is_from": "the Materials Project"}], "energy_above_that_mixture_meV_per_atom": 13}, "notes_on_the_results": {"notes": ["Learned potentials relaxed some other structures of this formula and put them higher, and DFT didn't calculate them, so one may still be lower. The nearest are in space groups R3m and I-43m, and are estimated to lie about 5 and 20 meV per atom higher.", "No moments survive from a start with parallel spins."]}, "run_times": {"relaxation_and_ground_state": ["The learned potential PET-MAD, first guess at the structure, which DFT may not use (29 atoms): 18 s on 4 vCPUs (AMD EPYC).", "r²SCAN single point, 4 runs (29 atoms): from 13 s (4×4×4 k-mesh, light settings) to 29 s (180 k-points) on 16 vCPUs (AMD EPYC), summing to 91 s.", "r²SCAN relaxation, 2 runs (29 atoms, 5 steps): 28 s (72 k-points) and 70 s (180 k-points) on 16 vCPUs (AMD EPYC).", "r²SCAN single point with band energies (29 atoms, 90 k-points, bands at 149 k-points): 64 s on 16 vCPUs (AMD EPYC).", "Together these used 69 vCPU-minutes."]}}